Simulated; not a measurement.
{"formula": "InGaN2", "space_group": "I-42d", "property": "point defect", "of": {"defect": "N vacancy"}, "method": {"name": "r²SCAN supercell at one k-point, searched from several starting structures in PBEsol, corrected for its size, and set against HSE06's band edges", "program": "VASP 6.6.1, with our DFT code for the band edges and the permittivity, and pydefect 0.10.1 for the correction", "known_error": "Seven anion vacancies' levels were 0.6 eV from measured ones on average; formation energies were 0.5 eV off for Schottky and Frenkel pairs, nearly all in halides, and a like calculation of neutral oxygen vacancies was 0.8 eV off."}, "notes": ["Charges from +3 to +1 were calculated, in a supercell of 64 atoms whose images lie 9.5 Å apart. There, at one mean-value k-point, away from Γ, VASP relaxed seven defect structures with PBEsol, and then, with r²SCAN, the best at each charge that the defect held. A relaxation stops, often at its first step in the second functional, once it is predicted to gain under 4 meV more in the first or 8 meV in the second, and that gain is counted. One that runs out of steps may have up to 50 meV left. The size correction (after Kumagai and Oba) uses a static permittivity of 12.0 to 12.3 by axis."], "caution": "Some of these results are doubtful; see the notes after them.", "values": {"host_band_gap_eV": 1.5, "stable_charges": [3, 2, 1, 0], "further_charges_may_be_stable": true, "transition_levels": [{"charges": "+3/+2", "above_valence_band_eV": 0.22, "below_conduction_band_eV": 1.27}, {"charges": "+2/+1", "above_valence_band_eV": 0.31, "below_conduction_band_eV": 1.19}, {"charges": "+1/0", "above_valence_band_eV": 1.49, "below_conduction_band_eV": 0.01, "kind": "shallow donor"}], "formation_energy_with_fermi_level_at_valence_band_top_eV": {"+3": -0.36, "+2": -0.14, "+1": 0.17, "0": 1.66}, "formation_energy_with_fermi_level_in_mid_gap_eV": 0.92, "growth_for_these_energies": {"chemical_potentials_from_elements_at_0_K_eV": {"N": -0.2}, "in_equilibrium_with": ["the phases into which the crystal would decompose, in its place", "elemental In", "solid InN from the Materials Project"]}, "unpaired_electrons": {"+3": 0, "+2": 1, "+1": 0}, "capture_of_a_carrier": {"charge_before": 2, "captures": "electron", "zero_phonon_line_eV": 1.19, "relaxation_energy_eV": 0.52, "mean_phonon_energy_meV": 32, "huang_rhys_factor": 16.0, "classical_barrier_to_nonradiative_capture_eV": 0.21, "emission_peak_if_radiative_eV": 0.67, "emission_width_at_300_K_eV": 0.41}}, "structure": {"cell": {"a": 4.771, "c": 9.364}, "sites": [["In", "4a", 0, 0, 0], ["Ga", "4b", 0, 0, 0.5], ["N", "8d", 0.2863, 0.25, 0.125]], "relaxed_in": "r²SCAN", "starting_structure": "a calculated one from the Alexandria database"}, "ground_state": {"method": "r²SCAN", "program": "our DFT code", "energy_above_hull_meV_per_atom": 33, "magnetic_order": "none"}, "notes_on_the_results": {"notes": ["Aligned by the mean electrostatic potential, HSE06's valence-band top lies 0.52 eV below r²SCAN's, and its conduction-band bottom 0.20 eV above r²SCAN's, whose gap is 0.78 eV with the supercell's settings. Unless it is said below, a deep level stays put while those edges move, so its depth changes by that edge's shift.", "The level (+1/0) is shallow: no supercell had that charge, and a hydrogen-like model with a calculated band mass of 0.11 free-electron masses binds it by roughly 0.01 eV.", "At a charge of +3, its 2 nearest Ga (at first 1.96 Å away) move about 0.4 Å outwards, and its 2 nearest In (at first 2.16 Å away) move about 0.3 Å outwards. At a charge of +2, with one unpaired electron and 48% of the atoms' spin on two In and three N, its 2 nearest Ga (at first 1.96 Å away) move about 0.35 Å outwards, and its 2 nearest In (at first 2.16 Å away) move about 0.05 Å outwards. At a charge of +1, its 2 nearest Ga (at first 1.96 Å away) move about 0.2 Å outwards, and its 2 nearest In (at first 2.16 Å away) move about 0.15 Å inwards.", "By these energies the crystal can't form from N₂ at 1000 K and 1 bar (−1.03 eV for N), so, of the growths that its competing phases allow, the one that needs the least of that gas is taken, whether or not it is the best. These energies put the crystal 33 meV per atom above its competing phases of other formulas, so it is taken as level with them, which narrows the chemical potentials' range or fixes them.", "At a charge of +2 the defect can capture an electron from the conduction-band bottom, which frees 1.19 eV. The atoms then move, by 3.0 amu^½ Å in mass-weighted distance, and give 0.52 eV to phonons, so the emission peaks at 0.67 eV. Of that relaxation, 0.10 eV is the correction for the cell's size, mostly for the ions' polarisation beyond it. The motion and its forces are only those within the cell. By the forces that set off that motion, the phonons' mean energy is 32 meV, and so the Huang–Rhys factor is 16. That makes the band 0.31 eV wide at half its height in the cold, and 0.41 eV at 300 K. The two states' parabolas cross 0.21 eV up, which is the classical barrier to capture without light. Any error in HSE06's gap passes into these energies. Stiff modes rule the phonons' mean energy, so the Huang–Rhys factor is a lower bound. In our tests in GaN, this method's emission peaks were 0.15 to 0.9 eV too low.", "No run was made at a charge of 0, so a deeper state there isn't ruled out. No run was made at a negative charge, since the search stops where PBEsol shows no level of the defect's own for more electrons, so such a state isn't ruled out. That near the valence-band top, and at so high a charge, (+3/+2) may not lie in the gap at all, given the error of the correction for the cell's size.", "With the Fermi level less than 0.12 eV above the valence-band top its energy is below zero, so it would form until it had pushed the Fermi level back.", "The level (+3/+2) lies inside r²SCAN's own valence band, and would leave the gap if it moved with that edge to HSE06's. The level (+2/+1) lies inside r²SCAN's own valence band, and would leave the gap if it moved with that edge to HSE06's. The charge +2 is stable by only 0.04 eV, which is within this method's error, so it may not be stable at all.", "The remaining notes are on the crystal's structure and ground state.", "At its size, the gap in r²SCAN is typically 20 to 40% too narrow, by our tests, and can be under half the real one."]}, "run_times": {"this_property": ["Our DFT code, r²SCAN single point (8 atoms, 5×5×5 k-mesh): 7 s on 4 vCPUs (AMD EPYC).", "Our DFT code, HSE06 single point (8 atoms, 147 k-points): 8.5 min on 16 vCPUs (AMD EPYC).", "Our DFT code, r²SCAN single point with band energies (8 atoms, 6×6×6 k-mesh, bands at 4 k-points): 8 s on 4 vCPUs (AMD EPYC).", "Our DFT code, r²SCAN DFPT Γ-point phonons, permittivity and Born charges with their ground state (8 atoms, 400 k-points, further k-points of its own for the field's response): 30 s on 16 vCPUs (AMD EPYC).", "pydefect, finite-size charge corrections, 12 runs: 2 to 3 s each on 4 vCPUs, summing to 25 s.", "Its runs, timed or not, include those on the perfect crystal, and any on an element, but not those behind its hull of competing phases."]}}